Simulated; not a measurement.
{"subject": "Diffusion of one Pd adatom at an A step (with a square microfacet) of Mg(0001)", "series": ["Adatoms at an A step (with a square microfacet) of Mg(0001), in which the adatom changes", "Pd adatoms at an A step (with a square microfacet) of metals' close-packed faces, in which the substrate's metal changes"], "substrate": "The cell has Mg₁₀₈ and one adatom, in 9.53 × 22.60 Å at 90°, and is 26.3 Å high. It was cut from the hcp crystal (a = 3.177 Å in r²SCAN+rVV10, and r²SCAN+rVV10's c/a of 1.618), with close-packed rows along x, and its lowest 54 atoms are held. The slab is the vicinal (1 0 -1 8) face, whose straight steps have no kinks and lie only four or five rows apart. The clean slab was relaxed in each semilocal method, also from one random shake, which found nothing lower by over 0.02 eV. No other reconstruction was tried, whatever the real face does.", "method": {"r²SCAN+rVV10": "Plane-wave PAW in the DFT code, with a cutoff of 450 eV (the middle of a smooth one), 4 × 2 k-points shifted off Γ, Gaussian smearing of 0.15 eV extrapolated to zero, and a dipole correction. Sites and saddles were run without spin, unless a test of each found a lower magnetic state. Each site and saddle is converged to 0.03 eV/Å on DFT's own forces, and each saddle's DFT curvature along its path is negative or nearly zero, unless a doubt says otherwise. Forces had an SCF tolerance of 1e-6 eV an atom, which is looser than the default. Each energy had the default, and the program's search for lower electronic states.", "PBEsol": "Converged in the same way at its own lattice constant (-0.0%), with a cutoff of 420 eV. Its points began at r²SCAN+rVV10's, and it had no search of its own for other sites or paths.", "RPBE": "Converged in the same way at its own lattice constant (+1.7%), with a cutoff of 420 eV. Its points began at r²SCAN+rVV10's, and it had no search of its own for other sites or paths.", "search": "The learned potential PET-MAD-S v1.6.0, corrected to this case's 32 r²SCAN+rVV10 points, proposed the structures. From 22 unlike places it found 7 sites and traced 6 paths between sites, and 2 exchanges with one surface atom, of which DFT followed the lowest if it came within about 0.6 eV of the hops. Every energy here is DFT's, but which sites a saddle joins, and the stability of each point in other directions, rest on that corrected potential.", "left_out": "The energies have no zero-point or thermal part, and no spin–orbit coupling. The cell is neutral, and the surface has no defects but those named."}, "known_errors": ["Against 5 measured barriers along steps, r²SCAN+rVV10's median error is 35% (0.27 eV), and against 10 measured Ehrlich–Schwoebel barriers it is 0.15 eV (120% of their mean size), with 0.68 eV the worst. PBEsol's are 39% and 136%, and RPBE's 30% and 98%. Always guessing the median measured value would err by 18% and 0.05 eV (44%), so both miss our marks. It was noticed afterwards that one measured descent probably counts from a trap at the step's brink. Counted so, r²SCAN+rVV10's median error falls to 0.10 eV (85%), which still misses. Real steps have kinks, at which descent can be easier. On flat faces, mostly of metals, r²SCAN+rVV10's barriers have a median error of 26% against 87 measurements, which misses our mark of 20%.", "Against 26 measured adsorption energies of metal atoms, nearly all on metals, r²SCAN+rVV10's median error is 26% (0.53 eV; always guessing the measured median gives 15%), and it binds too strongly in 21. That misses our mark of 10%.", "A harder search from other starts, begun on another potential, was made for 7 random cases of this sort (1 slower one had not ended, and may do worse). It changed none of 27 barriers by over 0.03 eV, and 1 more had a value in only one of the searches. Rearranged structures are only met by chance, and it met one over 0.1 eV below the usual search's lowest in none of those cases.", "In 4 random cases at steps, one more layer with a finer k-mesh and more vacuum changed barriers by a mean of 0.02 eV (4% of their mean size) and at most 0.05 eV, and adsorption energies by a mean of 0.01 eV (1% or less of their mean size) and at most 0.01 eV. It changed one case's Ehrlich–Schwoebel barriers by more, from +0.09 to -0.06 eV by a hop, and from -0.07 to -0.16 by exchange. Wider terraces weren't tried. "], "meanings": "An adsorption energy is from the clean slab and the free atom, and is negative where the atom binds. The terrace's hop runs along the step, between the first and second rows behind the edge's own. A barrier for descending counts from the lowest site at the brink, or from the terrace's if the brink has none. An Ehrlich–Schwoebel barrier is the descent's saddle less that of the terrace's hop. In an exchange the adatom takes the place of an atom of the edge, and pushes it out to the step's foot. Exchange on the terrace and along the foot isn't covered, though on some (100) faces it is the terrace's easier move.", "doubts": ["Some of these results are doubtful; see the notes after them."], "energies_eV": {"barrier for hopping on the terrace": {"r²SCAN+rVV10": 0.15, "PBEsol": 0.156, "RPBE": 0.119}, "barrier for hopping along the step's foot": {"r²SCAN+rVV10": 0.695, "PBEsol": 0.686, "RPBE": 0.586}, "barrier for descending by a hop": {"r²SCAN+rVV10": 0.916, "PBEsol": 0.956, "RPBE": 0.724}, "Ehrlich–Schwoebel barrier, by a hop": {"r²SCAN+rVV10": 0.686, "PBEsol": 0.684, "RPBE": 0.512}, "barrier for descending by exchange": {"r²SCAN+rVV10": 0.034, "PBEsol": 0.004, "RPBE": 0.053}, "Ehrlich–Schwoebel barrier, by exchange": {"r²SCAN+rVV10": -0.195, "PBEsol": -0.269, "RPBE": -0.159}, "energy at the step's foot, from the terrace": {"r²SCAN+rVV10": -0.93, "PBEsol": -0.953, "RPBE": -0.758}, "adsorption energy at the step's foot": {"r²SCAN+rVV10": -4.959, "PBEsol": -5.044, "RPBE": -3.989}, "adsorption energy in the rearranged structure": {"r²SCAN+rVV10": -5.241}}, "agreement_between_methods": ["The barrier for hopping along the step's foot spans 0.109 eV among these 3 methods, or 17% of their mean size.", "The adsorption energy at the step's foot spans 1.055 eV among these 3 methods, or 23% of their mean size.", "Of descent by a hop and descent by exchange, descent by exchange is lower in r²SCAN+rVV10, PBEsol and RPBE.", "They agree on the sign of each energy that more than one of them gives."], "rates_per_second": {"about": "At 25, 100, 250 and 400 °C, for crossing one copy of that saddle from the site that its barrier counts from, by transition-state theory with no tunnelling or recrossing. Every method takes r²SCAN+rVV10's prefactors, which treat the adatom alone, on a held slab, as a quantum harmonic oscillator. The prefactors haven't been checked against measurements, and an error of 0.1 eV in a barrier changes a rate 49-fold at 25 °C and 5.6-fold at 400 °C.", "hopping on the terrace": {"prefactor": "1.9e12, 1.9e12, 1.9e12, 1.9e12 (from vibrations of 1.6, 3.3 and 3.9 THz at the site, and 2.8 and 3.9 THz across the saddle)", "note": "The barrier is under 3 kT from 250 °C in RPBE, and from 400 °C in r²SCAN+rVV10 and PBEsol. The motion is then no longer by separate hops, and the rate is only a scale.", "r²SCAN+rVV10": "5.6e9, 1.8e10, 6.8e10, 1.4e11", "PBEsol": "4.4e9, 1.5e10, 6.0e10, 1.3e11", "RPBE": "1.9e10, 4.7e10, 1.4e11, 2.4e11", "fastest_over_slowest": "4.2, 3.2, 2.3, 1.9"}, "hopping along the step's foot": {"prefactor": "2.9e12, 2.9e12, 2.9e12, 2.9e12 (from vibrations of 2.4, 3.4 and 3.6 THz at the site, and 2.6 and 3.9 THz across the saddle)", "r²SCAN+rVV10": "5.2e0, 1.2e3, 5.8e5, 1.8e7", "PBEsol": "7.3e0, 1.6e3, 7.1e5, 2.1e7", "RPBE": "3.6e2, 3.5e4, 6.5e6, 1.2e8", "fastest_over_slowest": "70, 30, 11, 6.5"}, "descending by a hop": {"prefactor": "2.0e12, 2.0e12, 2.0e12, 2.0e12 (from vibrations of 2.0, 3.5 and 3.6 THz at the site, and 3.4 and 3.7 THz across the saddle)", "r²SCAN+rVV10": "6.5e-4, 8.4e-1, 2.9e3, 2.7e5", "PBEsol": "1.4e-4, 2.4e-1, 1.2e3, 1.4e5", "RPBE": "1.1e0, 3.3e2, 2.1e5, 7.5e6", "fastest_over_slowest": "8.3e3, 1.4e3, 1.7e2, 55"}, "descending by exchange": {"prefactor": "1.9e12, 1.9e12, 1.9e12, 1.9e12 (assumed to be that for hopping on the terrace, so these rates may be tenfold off or more)", "note": "The barrier is under 3 kT from 25 °C in r²SCAN+rVV10, PBEsol and RPBE. The motion is then no longer by separate hops, and the rate is only a scale.", "r²SCAN+rVV10": "5.1e11, 6.6e11, 9.0e11, 1.1e12", "PBEsol": "1.6e12, 1.7e12, 1.7e12, 1.8e12", "RPBE": "2.4e11, 3.7e11, 5.9e11, 7.6e11", "fastest_over_slowest": "6.7, 4.6, 3, 2.3"}}, "sites_and_saddles_in_r²SCAN+rVV10": {"terrace site": {"nearest_neighbours_A": "2 Mg at 2.46, 1 Mg at 2.72, 1 Mg at 2.85", "distance_beyond_the_edge's_row_A": -5.52, "height_over_the_edge's_row_A": 1.63, "most_displaced_atom_of_the_slab": "Mg, by 0.42 Å", "adatom's_Hirshfeld_moment_muB": 0.0, "change_in_the_work_function_eV": 0.01, "atoms_around_the_adatom_A": "Pd 0.00 0.00 0.00; Mg -1.75 0.51 -1.65; Mg 1.76 0.51 -1.64; Mg 0.00 -2.05 -1.79; Mg 0.00 2.78 -0.64; Mg 0.00 0.30 -4.25"}, "saddle on the terrace": {"energy_over_the_terrace_site_eV": 0.15, "nearest_neighbours_A": "1 Mg at 2.46, 1 Mg at 2.49, 1 Mg at 2.55", "distance_beyond_the_edge's_row_A": -4.42, "height_over_the_edge's_row_A": 1.69, "most_displaced_atom_of_the_slab": "Mg, by 0.19 Å", "adatom's_Hirshfeld_moment_muB": 0.0, "change_in_the_work_function_eV": 0.02, "adatom's_rough_share_of_the_motion_along_the_path": 0.55, "atoms_around_the_adatom_A": "Pd 0.00 0.00 0.00; Mg -1.42 -0.58 -1.93; Mg 0.31 2.18 -1.17; Mg 1.82 -0.53 -1.71; Mg -2.82 2.03 -1.03; Mg 0.25 -3.19 -2.29"}, "site at the brink": {"energy_over_the_terrace_site_eV": -0.08, "nearest_neighbours_A": "1 Mg at 2.47, 1 Mg at 2.48, 1 Mg at 2.68, 1 Mg at 2.79", "distance_beyond_the_edge's_row_A": -1.08, "height_over_the_edge's_row_A": 1.47, "most_displaced_atom_of_the_slab": "Mg, by 0.57 Å", "adatom's_Hirshfeld_moment_muB": 0.0, "change_in_the_work_function_eV": 0.05, "atoms_around_the_adatom_A": "Pd 0.00 0.00 0.00; Mg -0.99 1.91 -1.21; Mg 0.91 -1.36 -1.87; Mg 2.17 1.23 -0.99; Mg -2.12 -1.02 -1.50; Mg 0.75 1.28 -3.80"}, "saddle of the descent by a hop": {"energy_over_the_terrace_site_eV": 0.836, "nearest_neighbours_A": "2 Mg at 2.42", "distance_beyond_the_edge's_row_A": 1.01, "height_over_the_edge's_row_A": 1.34, "most_displaced_atom_of_the_slab": "Mg, by 0.13 Å", "adatom's_Hirshfeld_moment_muB": 0.0, "change_in_the_work_function_eV": 0.09, "adatom's_rough_share_of_the_motion_along_the_path": 0.87, "atoms_around_the_adatom_A": "Pd 0.00 0.00 0.00; Mg -1.71 -0.68 -1.58; Mg 1.71 -0.68 -1.58; Mg 0.00 -3.23 -1.94; Mg -1.58 1.89 -3.40; Mg 1.58 1.89 -3.40"}, "saddle of the descent by exchange": {"energy_over_the_terrace_site_eV": -0.046, "nearest_neighbours_A": "1 Mg at 2.46, 1 Mg at 2.49, 1 Mg at 2.63, 1 Mg at 2.67", "distance_beyond_the_edge's_row_A": -0.92, "height_over_the_edge's_row_A": 1.07, "most_displaced_atom_of_the_slab": "Mg, by 1.04 Å, with its neighbours 1 Pd at 2.46, 1 Mg at 2.89 Å", "adatom's_Hirshfeld_moment_muB": 0.0, "change_in_the_work_function_eV": 0.08, "adatom's_rough_share_of_the_motion_along_the_path": 0.49, "atoms_around_the_adatom_A": "Pd 0.00 0.00 0.00; Mg -1.06 2.07 -0.81; Mg 1.10 -1.67 -1.48; Mg 2.34 1.02 -0.63; Mg -2.00 -1.24 -1.27; Mg 0.83 1.00 -3.28"}, "site at the step's foot": {"energy_over_the_terrace_site_eV": -0.93, "nearest_neighbours_A": "2 Mg at 2.52, 2 Mg at 2.64, 1 Mg at 2.93", "distance_beyond_the_edge's_row_A": 2.12, "height_over_the_edge's_row_A": -0.74, "most_displaced_atom_of_the_slab": "Mg, by 0.30 Å", "adatom's_Hirshfeld_moment_muB": 0.0, "change_in_the_work_function_eV": 0.05, "atoms_around_the_adatom_A": "Pd 0.00 0.00 0.00; Mg -1.71 0.34 -1.81; Mg 1.72 0.34 -1.81; Mg -1.61 -2.06 0.33; Mg 1.61 -2.06 0.33; Mg 0.00 2.80 -0.89; Mg 0.00 -2.22 -2.30"}, "saddle along the step's foot": {"energy_over_the_terrace_site_eV": -0.235, "nearest_neighbours_A": "1 Mg at 2.42, 2 Mg at 2.67, 1 Mg at 2.78", "distance_beyond_the_edge's_row_A": 3.22, "height_over_the_edge's_row_A": -0.8, "most_displaced_atom_of_the_slab": "Mg, by 0.54 Å", "adatom's_Hirshfeld_moment_muB": 0.0, "change_in_the_work_function_eV": 0.06, "adatom's_rough_share_of_the_motion_along_the_path": 0.64, "atoms_around_the_adatom_A": "Pd 0.00 0.00 0.00; Mg 0.00 -0.78 -2.29; Mg -1.54 1.85 -1.15; Mg 1.54 1.85 -1.15; Mg 0.00 -2.78 0.03; Mg -3.11 -0.76 -1.74; Mg 3.11 -0.76 -1.74"}, "rearranged structure": {"energy_over_the_terrace_site_eV": -1.213, "nearest_neighbours_A": "1 Mg at 2.58, 1 Mg at 2.63, 1 Mg at 2.69, 1 Mg at 2.73, 1 Mg at 2.75, 1 Mg at 2.76, 1 Mg at 3.00, 1 Mg at 3.01", "distance_beyond_the_edge's_row_A": -0.32, "height_over_the_edge's_row_A": -0.53, "most_displaced_atom_of_the_slab": "Mg, by 2.20 Å, with its neighbours 1 Pd at 2.58, 1 Mg at 2.88, 1 Mg at 3.03 Å", "adatom's_Hirshfeld_moment_muB": 0.0, "change_in_the_work_function_eV": -0.05, "atoms_around_the_adatom_A": "Pd 0.00 0.00 0.00; Mg -0.68 2.15 1.25; Mg -1.55 0.09 -2.12; Mg 1.62 0.04 -2.15; Mg 2.62 0.51 0.58; Mg -1.50 -2.30 0.09; Mg 1.56 -2.27 0.09; Mg 0.21 2.62 -1.45; Mg -2.94 0.25 0.59; Mg 0.03 -2.61 -2.66"}}, "clean_surface": {"work_function_eV": {"r²SCAN+rVV10": 3.79, "PBEsol": 3.72, "RPBE": 3.6}}, "free_atom": {"moment_muB": {"r²SCAN+rVV10": 0.0, "PBEsol": 0.0, "RPBE": 0.0}}, "notes_on_the_results": {"doubts": ["The search met a structure in which the atom has gone beneath the surface, or displaced or reacted with its atoms, and which is 0.28 eV lower in r²SCAN+rVV10. So any barriers are those of a metastable adatom, and the barrier to that structure, which wasn't calculated, may be lower."]}, "run_times": ["r²SCAN+rVV10 relaxation of a bulk metal in the DFT code (2 atoms): 15 s on 8 vCPUs (AMD EPYC).", "r²SCAN+rVV10 relaxation of a clean slab (108 atoms): 662 s on 16 vCPUs (Intel Xeon 6975P-C).", "search for sites and paths on the learned potential PET-MAD-S v1.6.0 (109 atoms): 310 s on 8 vCPUs (Intel Xeon).", "r²SCAN+rVV10 single points that steer the search in the DFT code, 9 runs (109 atoms): 12 to 20 s each on one H100.", "search for sites and paths on the learned potential PET-MAD-S v1.6.0, corrected to the DFT points so far, 5 runs (109 atoms): 354 to 531 s each on 8 vCPUs (AMD EPYC, Intel Xeon).", "r²SCAN+rVV10 points that settle a minimum, and its search for lower states, in the DFT code, 5 runs (109 atoms): 38 to 79 s each on one H100.", "r²SCAN+rVV10 points that settle a saddle, and its search for lower states, in the DFT code, 5 runs (109 atoms): 37 to 62 s each on one H100.", "r²SCAN+rVV10 single point of a clean slab, with the search for lower states, in the DFT code (108 atoms): 617 s on 16 vCPUs (AMD EPYC).", "r²SCAN+rVV10 states of a free atom in the DFT code (1 atoms): 108 s on 8 vCPUs (AMD EPYC).", "r²SCAN+rVV10 single points for the adatom's vibrations in the DFT code, 6 runs (109 atoms): 24 to 37 s each on one H100.", "PBEsol relaxation of a bulk metal in the DFT code (2 atoms): 7 s on 8 vCPUs (AMD EPYC).", "PBEsol relaxation of a clean slab, 2 runs (108 atoms): 31 to 399 s each on 16 vCPUs (AMD EPYC, AMD EPYC 9755).", "PBEsol single point of a clean slab, with the search for lower states, in the DFT code (108 atoms): 446 s on 16 vCPUs (Intel Xeon 6975P-C).", "PBEsol states of a free atom in the DFT code (1 atoms): 14 s on 8 vCPUs (AMD EPYC).", "PBEsol points that settle a minimum, and its search for lower states, in the DFT code, 3 runs (109 atoms): 28 to 29 s each on one H100.", "PBEsol points that settle a saddle, and its search for lower states, in the DFT code, 5 runs (109 atoms): 32 to 54 s each on one H100.", "RPBE relaxation of a bulk metal in the DFT code (2 atoms): 7 s on 8 vCPUs (AMD EPYC).", "RPBE relaxation of a clean slab, 2 runs (108 atoms): 67 to 487 s each on 16 vCPUs (Intel Xeon).", "RPBE single point of a clean slab, with the search for lower states, in the DFT code (108 atoms): 505 s on 16 vCPUs (AMD EPYC 9755).", "RPBE states of a free atom in the DFT code (1 atoms): 18 s on 8 vCPUs (AMD EPYC).", "RPBE points that settle a minimum, and its search for lower states, in the DFT code, 3 runs (109 atoms): 28 to 43 s each on one H100.", "RPBE points that settle a saddle, and its search for lower states, in the DFT code, 5 runs (109 atoms): 32 to 55 s each on one H100."]}